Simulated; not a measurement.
{"formula": "Na4CuAuAs2", "space_group": "C2/m", "property": "refractive index and optical absorption", "method": {"name": "r²SCAN by independent particles, moved to HSE06's gap, without excitons, local fields, phonons or spin–orbit coupling", "program": "dft", "known_error": "In our tests on 54 crystals with direct gaps over 1.2 eV, it missed the refractive index measured below the gap by 3% on average, while Abbe numbers were about a quarter too high, and absorption near the edge was often only half the measured."}, "notes": ["If p, d or f levels of Au form a band edge, spin–orbit coupling mixes them, which can brighten a weak or forbidden transition, though not one that parity forbids, and can shrink the spread between polarisations.", "The onsets share the error of HSE06's gap. In our tests on 80 compounds of Cu or Ag, HSE06 missed the measured gap by 0.35 eV on average, and was usually too narrow.", "Coordinates of k are in the reciprocal axes of the conventional cell.", "The remaining notes are on the crystal's structure and ground state.", "With spin–orbit coupling a gap in r²SCAN is usually too narrow, so it needn't be nearer the real one than the gap without."], "caution": "Some of these results are doubtful; see the notes after them.", "values": {"refractive_index_at_long_wavelengths": 3.23, "electronic_permittivity": 10.7, "refractive_index_at_589_nm": 2.84, "refractive_index_at_589_nm_by_polarisation": {"perpendicular to the ab plane": 1.63, "along b": 2.94, "along a": 3.95}, "birefringence_at_long_wavelengths": 1.293, "birefringence_at_589_nm": 2.327, "abbe_number": null, "onset_of_direct_absorption_at_1_per_μm_eV": 1.28, "onset_above_band_gap_eV": 0.2, "onset_of_direct_absorption_at_10_per_μm_eV": 1.44, "direct_absorption_at_589_nm_per_μm": 22, "efficiency_of_an_ideal_solar_cell_0.5_μm_thick_by_direct_absorption_percent": 28.8}, "structure": {"cell": {"a": 7.168, "b": 8.799, "c": 5.432, "beta": 91.37}, "sites": [["Na", "8j", 0.1483, 0.3235, 0.2533], ["Cu", "2a", 0, 0, 0], ["Au", "2c", 0, 0, 0.5], ["As", "4i", 0.2791, 0, 0.2313]], "relaxed_in": "r²SCAN", "starting_structure": "a calculated one from the Open Quantum Materials Database"}, "ground_state": {"method": "r²SCAN", "program": "dft", "energy_above_hull_meV_per_atom": 0, "magnetic_order": "none"}, "notes_on_the_results": {"notes": ["Every transition is moved up by 0.28 eV, which makes the least direct gap 1.09 eV, as in HSE06. That is also its band gap, to within 0.02 eV.", "The transition across r²SCAN's least direct gap, at the zone-boundary point k = (0, 1, 0), is weak: its Kane energy 2|p|²/m is 0.69 eV, as a mean over polarisations. The first transition at that point whose mean Kane energy is 1 eV or more lies 0.24 eV higher.", "Some polarisation reaches 1 per μm at 1.13 eV, and at 1.67 eV all of them do, a spread of 0.54 eV. The first polarisation lies along b and the last perpendicular to the bc plane, 90° apart.", "Up to 8 eV, the mean ε₂, smoothed by 0.1 eV, has peaks of 15 at 1.6 eV and 12 at 3.2 eV.", "Light of 589 nm lies above the direct gap, so the index there is the real part of a complex one, which we haven't tested and which can change fast with the wavelength. The mean index rises by 0.5951 from 656 to 486 nm, for an Abbe number of 3.1, which doesn't count, since the crystal absorbs at or near those wavelengths.", "The mean indices, the absorption, its onsets and the efficiency are from n and k averaged over the three principal polarisations, whose permittivities are the eigenvalues of the complex tensor. The electronic permittivity is the mean of those eigenvalues in the static limit, and so needn't be the mean index squared. At 589 nm the three polarisations have indices of 1.63, 2.94 and 3.95, and coefficients 4πk/λ of 47, 5.1 and 14 per μm. The onsets that are given for single polarisations are for linear ones, which needn't be these. Where the polarisations differ much, a real film or powder can be far from their mean, depending on its grains' size and orientation. Strong transitions at lower photon energies push at least one polarisation's ε₁ near or below zero there. Local fields and those transitions' lifetimes would move and weaken that resonance, so the values at this wavelength are only rough.", "Sunlight (AM1.5G) offers 44.5 mA/cm² above the band gap of 1.08 eV, of which a film 500 nm thick on a mirror, with no reflection at its front, absorbs 39.6. With only the radiative loss of a perfect absorber with that gap, a film's efficiency would be 28.8%.", "Spin–orbit coupling, which is left out, narrows the least direct gap by 0.05 eV, and may move the onsets by as much.", "The remaining notes are on the crystal's structure and ground state.", "At its size, the gap in r²SCAN is typically 20 to 40% too narrow, by our tests, and can be under half the real one."]}, "run_times": {"this_property": ["HSE06 single point with band energies (8 atoms, 90 k-points, bands at 6 k-points): 36 s on 16 vCPUs (Intel Xeon).", "r²SCAN single point with independent-particle optics (8 atoms, 180 k-points, 45-point k-mesh for the optics, 85 bands, k·p interpolation between the k-points): 2.0 min on 4 vCPUs (Intel Xeon).", "r²SCAN single point with independent-particle optics (8 atoms, 180 k-points, 1 k-point for the optics, 13 empty bands): 14 s on 4 vCPUs (Intel Xeon).", "Together these used 19 vCPU-minutes."]}}